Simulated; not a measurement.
{"formula": "SrCaO2", "space_group": "R-3m", "property": "vacancy", "of": {"defect": "O vacancy", "charge": 0}, "method": {"name": "r²SCAN supercell, relaxed in a fixed cell", "program": "dft", "known_error": "In 25 pure metals the vacancy's energy was 0.3 eV from the measured one on average and up to 1.1 eV off, and O's in twelve oxides 0.8 eV and up to 1.9; no alloy or metallic compound was checked, and of magnetic compounds only two oxides, whose O vacancies were 0.3 and 0.9 eV too high."}, "notes": ["It is in a supercell of 64 atoms that repeats every 10.0 Å.", "In the compound the chemical potential of O is at most its element's, and wherever it is lower, the vacancy costs less by as much.", "Only the neutral defect was calculated, though in a crystal with a gap a charged one may cost less.", "The remaining notes are on the crystal's structure and ground state.", "The gap in r²SCAN is typically 20 to 30% too narrow, by our tests."], "caution": "The crystal's structure or ground state is in some doubt; see the notes after the results.", "structure": {"cell": {"a": 3.517, "c": 17.289}, "sites": [["Sr", "3a", 0, 0, 0], ["Ca", "3b", 0, 0, 0.5], ["O", "6c", 0, 0, 0.2452]], "relaxed_in": "r²SCAN", "starting_structure": "a calculated one from the Alexandria database"}, "values": {"formation_energy_with_its_atom_put_in_its_element_eV": 7.1, "the_same_with_no_atom_moved_eV": 7.21, "element_as": "O₂ molecules", "change_of_net_moment_muB": 0.0}, "ground_state": {"method": "r²SCAN", "program": "dft", "energy_above_hull_meV_per_atom": 28, "magnetic_order": "none"}, "notes_on_the_results": {"notes": ["Relaxing moves the nearest atoms: 3 Ca by 0.07 Å outwards; 3 Sr by 0.06 Å outwards.", "The crystal's gap in r²SCAN is 3.90 eV, and the vacancy leaves 2.0 electrons in it, about 3.3 eV above the valence band.", "A learned potential (PET-OMat) gave DFT its first guess, and found no other low minimum by pushing the atoms around this vacancy.", "The remaining notes are on the crystal's structure and ground state.", "Learned potentials relaxed some other structures of this formula and put them higher, and DFT didn't calculate them, so one may still be lower."]}, "run_times": {"this_property": ["The learned potential PET-OMat, relaxations of a supercell with a vacancy (63 atoms, 1 defect position): 23 s on 16 vCPUs (AMD EPYC).", "r²SCAN relaxation in a fixed cell, 2 runs (2×2×2 k-mesh, 4 steps): 27 s (64 atoms) and 29 s (63 atoms) on 16 vCPUs (Intel Xeon).", "r²SCAN single point, 3 runs (63 atoms): from 27 s to 73 s (both of those: 2×2×2 k-mesh, spin-polarised) on 16 vCPUs (Intel Xeon), summing to 2.4 min.", "r²SCAN single point, 3 runs: from 3 s (4 atoms, 432 k-points) to 15 s (63 atoms, 2×2×2 k-mesh) on 4 vCPUs (AMD EPYC), summing to 21 s.", "Together these used 60 vCPU-minutes.", "Its runs, timed or not, include those on the perfect crystal, but not any shared ones behind its element's energy."]}}